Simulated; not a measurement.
{"formula": "YRh3As", "space_group": "I4mm", "property": "optical response and colour of a metal", "method": {"name": "r²SCAN", "program": "dft", "known_error": "In our tests on 21 metals, its reflectance near 633 nm missed the measured one by 4 percentage points in the median, but by 19 to 28 in copper, TiN and AuAl₂, and in an earlier test by 38 in VN."}, "notes": ["The spectrum is that of independent particles, without local fields or spin–orbit coupling. The free electrons' damping isn't calculated, but taken as 0.1 eV. The transitions between bands are smeared by 0.1 eV, and their lifetimes, which would smooth peaks and dips, are left out.", "A reflectance is a flat surface's at normal incidence, and the colour is that of its mirror reflection in daylight. They and ε are means over polarisations. The film is free-standing and has that mean ε, and the sunlight is AM1.5G. The sphere is far smaller than the wavelength, and a value for a range is a mean over photon energy.", "The lowest plasmon is taken as the first energy at which ε₁ rises through zero with an ε₂ under 2, or under 5 if that zero is sharp. The strongest peak of energy loss can lie far higher. Over 8 eV ε₁ often grazes zero, so the plasmon can be many eV wide, and another zero could have counted. Its energy hasn't been tested against measurement."], "structure": {"cell": {"a": 3.993, "c": 10.805}, "sites": [["Y", "2a", 0, 0, 0], ["Rh", "2a", 0, 0, 0.4176], ["Rh", "4b", 0, 0.5, 0.2543], ["As", "2a", 0, 0, 0.6312]], "relaxed_in": "r²SCAN", "starting_structure": "a calculated one from the Alexandria database"}, "values": {"unscreened_plasma_energy_of_free_electrons_eV": 3.44, "polarisation_of_plasmon_and_onset": "none, as they are those of the mean ε", "lowest_plasmon_eV": 14.57, "interband_onset_eV": null, "reflectance_percent": {"450 nm": 53, "550 nm": 57, "633 nm": 56, "650 nm": 57}, "permittivity_at_633_nm": {"ε1": -1.4, "ε2": 22}, "interband_ε2": {"0.5 eV": 65, "0.75 eV": 44, "1 eV": 55, "1.25 eV": 42, "1.5 eV": 31, "2 eV": 21, "3 eV": 16, "5 eV": 6.3}, "plasmonic_quality_−ε1/ε2_at_633_nm": 0.07, "colour_CIELAB": {"L*": 80, "a*": -2, "b*": 2, "C*": 3}, "sunlight_absorbed_by_an_opaque_piece_percent": 39, "daylight_through_a_10_nm_film_percent": 20, "width_of_hyperbolic_range_eV": 0.0, "absorption_of_a_small_sphere_in_water_um2_per_um3": {"400 to 700 nm": 14, "700 to 1350 nm": 4.1}, "mean_interband_ε2_from_800_to_2500_nm": 46}, "ground_state": {"method": "r²SCAN", "program": "dft", "energy_above_hull_meV_per_atom": 39, "magnetic_order": "none"}, "notes_on_the_results": {"notes": ["The mean ε₁ first rises through zero at 0.65 eV, but with an ε₂ of 54 that is too damped to count as a plasmon. The lowest zero that is sharp, or has little loss, is the plasmon at 14.57 eV.", "The mean ε₂ of the transitions between bands is already over 1 at 0.3 eV, the lowest energy that is looked at, so no onset is given. A clear window, in which it stays under 1 just above the plasmon, is looked for only where the plasmon lies under 5 eV.", "At 633 nm, depending on the polarisation, it reflects 54% across c and 59% along c, a contrast of 5 points.", "The absorption of a small sphere of it in water has no strong, clear peak between 0.5 and 5 eV, but rises to 69 μm² per μm³ by 5 eV. The sphere's plasmon needs ε₁ near −3.5 and a small ε₂.", "From 5.21 eV to 6.34 eV, ε₁ is negative for one polarisation and positive for another, and that is the widest of several such stretches. But to count as hyperbolic it has to be larger in size than ε₂ in both, and no such range is 0.05 eV wide. Within that stretch it comes nearest at 5.86 eV, where ε is −1.3 + 6.3i across c and 1.3 + 6.7i along c."]}, "run_times": {"this_property": ["r²SCAN single point with independent-particle optics (5 atoms, 800 k-points, 400-point k-mesh for the optics, 87 bands, k·p interpolation between the k-points): 72 s on 4 vCPUs (AMD EPYC)."]}}